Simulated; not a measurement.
{"formula": "BaYbFe4O7", "space_group": "P2_1", "property": "a calculation that gave no result", "of": {"calculation": "the phonons' Boltzmann equation", "settings": {"functional": "r2SCAN+U", "temperature": 300, "grain": 100}}, "method": {"name": "the phonons' Boltzmann equation, for the crystal as relaxed in r²SCAN+U (U = 2.5 eV on Fe)", "program": "dft"}, "notes": ["The remaining notes are on the crystal's structure and ground state.", "r²SCAN binds trivalent Yb too weakly, by about 0.6 eV for each Yb atom beyond its usual error, and divalent YbCl₂ by 0.4, in our tests against measurement. It also puts Yb's filled 4f levels too high, which narrows the gap of a compound of divalent Yb or closes it.", "Beside the open 4f shell of trivalent Ce, Eu or Yb, the gap in r²SCAN+U usually opens at the 4f levels, and was 4 to 8 times too narrow in our tests on five oxides.", "r²SCAN+U can choose the wrong magnetic order, or give one to a crystal that really has none.", "With a U, an order of the d orbitals can distort a crystal far more than it really does."], "caution": "The crystal's structure or ground state is in some doubt; see the notes after the results.", "structure": {"cell": {"a": 6.232, "b": 9.126, "c": 6.285, "beta": 91.11}, "sites": [["Ba", "2a", 0.2363, 0, 0.2676], ["Yb", "2a", 0.2447, 0.2521, 0.7501], ["Fe", "2a", 0.0113, 0.8738, 0.771], ["Fe", "2a", 0.2384, 0.6273, 0.4911], ["Fe", "2a", 0.2845, 0.6313, 0.9715], ["Fe", "2a", 0.4987, 0.8706, 0.7339], ["O", "2a", 0.0279, 0.243, 0.4579], ["O", "2a", 0.0488, 0.7795, 0.0383], ["O", "2a", 0.2254, 0.4968, 0.7379], ["O", "2a", 0.2352, 0.4969, 0.2322], ["O", "2a", 0.2458, 0.0007, 0.7197], ["O", "2a", 0.4356, 0.2199, 0.0527], ["O", "2a", 0.461, 0.7716, 0.4431]], "relaxed_in": "r²SCAN+U (U = 2.5 eV on Fe)", "starting_structure": "a calculated one from the Materials Project"}, "ground_state": {"method": "r²SCAN+U", "program": "dft", "energy_above_hull_meV_per_atom": 30, "magnetic_order": "ferrimagnetic"}, "notes_on_the_results": {"notes": ["The conductivity isn't settled, since in 1 of the first 2 pairs of displaced supercells the electrons settled with other magnetic moments than the crystal's at rest.", "The remaining notes are on the crystal's structure and ground state.", "The crystal's relaxation began in space group I-4 with 13 atoms in the primitive cell, and didn't keep that symmetry.", "The lowest calculated mixture of competing phases rests on the fitted energy of Fe, with which that metal's compounds are usually off by 0.1 eV for each of its atoms, and seldom by over 0.3. Alloys and other metal-rich compounds of Fe are left out in r²SCAN+U, and one of them might lower the mixture.", "Against the structure on which the magnetic orders were first compared, the lowest one's relaxation strains the crystal by up to 2.4% and shifts atoms by up to 0.20 Å.", "The ground state's band edges weren't searched for again with spin–orbit coupling, so its gap with that may be too wide."]}, "run_times": {"this_calculation": ["Drawing of randomly displaced supercells: 5 s on 4 vCPUs (AMD EPYC).", "r²SCAN+U single point, with its SCF unconverged, 5 runs (spin-polarised): from 52 min (78 atoms, 18 k-points) to 7.1 h (130 atoms, 12 k-points) on 16 vCPUs (Intel Xeon), summing to 18 h.", "r²SCAN+U single point, out of memory (130 atoms, 12 k-points, spin-polarised): 15 s on 32 vCPUs (Intel Xeon).", "r²SCAN+U single point, 3 runs (spin-polarised): from 86 min (78 atoms, 18 k-points) to 12 h (130 atoms, 12 k-points) on 32 vCPUs, summing to 15 h.", "Together these used 771 vCPU-hours."]}}